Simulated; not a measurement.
{"formula": "CaF2", "space_group": "Fm-3m", "property": "sound speeds, the Debye temperature, and rough estimates of the thermal conductivity", "method": {"name": "Christoffel's equation for sound, starting from the crystal as relaxed in revPBE+D3", "program": "dft", "run_in": "revPBE+D3", "by_quantity": ["Debye temperature, longitudinal speed of sound, transverse speed of sound: revPBE+D3, from the elastic constants"], "in_general": "The elastic constants, from strained cells in the ground state's own method, give the speeds and the Debye temperature. Cahill's model gives the conductivity of a glass, and Slack's formula a rough one for the crystal, with no scattering calculated and the anharmonicity guessed from Poisson's ratio. In our test on 51 measured crystals, with r²SCAN's elastic constants, Slack's was typically off by a factor of 2.6, either way. The ground state's own program gives the stresses. Our own scripts fit the elastic constants to them, and apply the published formulas."}, "structure": {"cell": {"a": 5.505}, "sites": [["Ca", "4a", 0, 0, 0], ["F", "8c", 0.25, 0.25, 0.25]], "relaxed_in": "revPBE+D3", "starting_structure": "a measured one from the Crystallography Open Database"}, "values": {"longitudinal_sound_speed_of_a_polycrystal_in_km/s": 6.36, "shear_sound_speed_of_a_polycrystal_in_km/s": 3.48, "Debye_mean_of_the_sound_speeds_in_km/s": 3.83, "highest_sound_speed_in_any_direction_in_km/s": 6.98, "lowest_sound_speed_in_any_direction_in_km/s": 3.01, "acoustic_impedance_of_a_polycrystal_in_MRayl": 19.8, "Debye_temperature_from_the_elastic_constants_in_K": 475, "least_lattice_thermal_conductivity_at_300_K_by_Cahill's_model_in_W/(m_K)": 1.09, "lattice_thermal_conductivity_at_300_K_by_Slack's_formula_in_W/(m_K)": 11.7}, "notes_on_the_results": {"notes": ["Sound, from the elastic constants by the DFT code's revPBE+D3: in a polycrystal 6.36 km/s lengthwise and 3.48 in shear, from a bulk modulus of 75.5 GPa, a shear modulus of 37.6 GPa and a density of 3.11 g/cm³. Its acoustic impedance is 19.8 MRayl.", "The three waves' speeds in km/s are 6.98, 3.01 and 3.01 along a. Over all directions they range from 3.01 to 6.98.", "Debye temperature: 475 K, from a mean speed of 3.83 km/s, which is over the single crystal's directions and weights the slowest waves most.", "Cahill's model gives 1.09 W/(m K) at 300 K for the conductivity that its lattice would have as a glass, which is roughly the least that it could have.", "Slack's formula gives 12 W/(m K) at 300 K, for 3 atoms in the primitive cell and a Grüneisen parameter of 1.69, which is only guessed from Poisson's ratio, 0.29. No scattering of phonons was calculated."]}, "run_times": {"this_calculation": ["revPBE+D3 relaxation in a fixed cell for the elastic constants, 2 runs (3 atoms, 432 k-points): 9 s (2 steps) and 11 s (3 steps) on 4 vCPUs (Intel Xeon)."]}}